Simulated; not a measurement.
{"material": "amorphous SiO₂/largely crystalline HfO₂ with an oxide layer of 50% Ge and 50% Sr", "family": "dipole layers between amorphous silica and largely crystalline hafnia", "design": {"dopant": "Ge", "codopant": "Sr", "share": 50}, "added_cations_1e14_per_cm2": {"Ge": 3.63, "Sr": 3.63}, "method": "Learned potentials made this structure. NEP89 quenched the two films, and PET-MAD relaxed them, and then, with every mass set to 25 u, melted the middle of the stack at 5000 K, held it at 3200 K for 4.5 ps, cooled it to 1400 K in 9 ps and then to 100 K, and relaxed it. r²SCAN at 500 eV (PAW, Γ point, dipole correction) then relaxed it for up to 12 steps, towards 0.12 eV/Å. Atoms tagged 0 stayed where the potentials put them, and those tagged 2 moved as one body. The undoped stacks' and crystalline oxides' values were calculated beforehand in the DFT code, with the same PAW files. A threshold shift is the vacuum step of a blank, which is the same stack with a layer of HfO₂, less this stack's.", "check_against_measurements": "This method missed its check: for six elements, differences between mean shifts were 0.32 V off, where 0.25 was allowed and predicting no change gives 0.44. That supports a large change's direction, and not its size. The other quantities are unchecked. No measured shift was compared for Ge. Measured with Sr alone, in other stacks: the most negative of five caps of unknown dose (Kirsch et al., Applied Physics Letters, 2008), whose shifts were 0.25 to 0.6 V in size (Sivasubramani et al., VLSI Symposium 2007).", "limits": "There is no silicon channel, gate metal or fixed charge, and the layer was put at the interface by hand. The potentials have no explicit long-range electrostatics. PET-MAD's energies favour large dipoles more than r²SCAN's do, so it probably exaggerates differences between layers. The slab's free faces can set its gap. The melt's height is fixed by an assumed volume for each oxide, which the added thickness mostly repeats.", "note": "This is one small glass. Its step scatters from glass to glass by 0.6 to 1.2 V, depending on the layer, so only the mean of many is a prediction. A state's shares are as the DFT code divides it among the atoms, and another division would give other shares.", "zero_of_the_shifts": "The blank only adds HfO₂ to HfO₂, which should shift nothing, yet its vacuum step lies 0.26 ± 0.05 V from that of the stack with no layer, for an unknown cause. So the zero of these shifts is unsure by about that much, and those from the blank were mostly more negative than the measured ones.", "threshold_shift_of_all_cells_V": {"mean": -0.64, "standard_error": 0.074, "cells": 128, "mean_from_the_stack_with_no_layer": -0.375}, "r2SCAN": {"vacuum_step_hafnia_less_silica_eV": -0.968, "slab_gap_eV": 3.951, "highest_filled_state_shares": {"O": 0.92, "Si": 0.0, "Hf": 0.04, "Sr": 0.03, "Ge": 0.0}, "lowest_empty_state_shares": {"O": 0.45, "Si": 0.0, "Hf": 0.52, "Sr": 0.01, "Ge": 0.02}, "threshold_shift_V": -0.557, "largest_force_left_eV_per_angstrom": 0.101, "dopants": {"Ge": {"effective_coordination_number": 4.37, "oxygen_bond_angstrom": 1.801, "share_of_its_oxygens_on_Si": 0.31, "share_of_its_oxygens_on_Hf": 0.44}, "Sr": {"effective_coordination_number": 5.06, "oxygen_bond_angstrom": 2.53, "share_of_its_oxygens_on_Si": 0.4, "share_of_its_oxygens_on_Hf": 0.47}}, "Si_O_Si_bridges": 43, "oxygens_on_one_Si": 10, "O_O_bonds": 0}, "structure_from_the_learned_potentials": {"cell_angstrom": [10.5, 10.5, 29.0], "elements": "O Si Si O O O Si O O O O Si O Si Si O Si Si O O O Si Si O O O O O O O O O Si O O O Si Si O O O Si O O O O Si O Si O Si O O O O Si O O Si Si O O Si Si O O Si O Si O O O Hf O O Hf O O Hf O O O Hf Hf Hf O O Hf O O Hf O O Hf O O O Hf O O O O O O Hf Hf O O O O O O O O O O O Hf Hf O O O O O O Hf Hf O O Hf O O Hf Hf Hf O O O O Hf O Hf Hf Hf Sr Sr O O O O Ge O O O Ge Ge Ge O O O O O Sr Sr", "tags": "11011110011110101111101110110111100101000000001100000110011111001001000012212211222112212211122211111112211121121222122111212212221122222111122111111111111111111111", "positions_angstrom": [[1.412, 2.427, 9.482], [2.056, 8.444, 9.365], [0.545, 3.571, 8.789], [0.243, 2.283, 11.876], [10.445, 4.531, 9.954], [8.02, 2.425, 11.792], [5.288, 4.827, 13.607], [4.433, 6.752, 5.202], [5.133, 9.379, 5.698], [7.195, 9.763, 9.671], [4.862, 5.525, 9.452], [9.614, 5.675, 10.758], [9.292, 0.757, 13.335], [8.955, 9.348, 6.838], [7.929, 9.677, 16.291], [5.259, 4.156, 5.258], [0.766, 7.987, 12.008], [10.199, 10.141, 14.122], [2.171, 7.685, 12.654], [5.005, 0.969, 10.234], [8.539, 4.979, 11.761], [8.358, 6.497, 8.092], [3.818, 0.086, 10.963], [6.082, 4.131, 12.375], [2.324, 3.718, 11.606], [4.256, 7.725, 7.639], [8.871, 6.568, 9.619], [10.447, 6.604, 11.744], [6.817, 6.023, 8.016], [5.979, 6.278, 13.903], [10.403, 8.922, 13.054], [8.317, 8.871, 17.667], [6.175, 0.521, 9.24], [9.848, 2.943, 7.814], [9.446, 10.3, 8.052], [6.823, 8.882, 15.363], [4.066, 5.213, 5.636], [1.661, 2.341, 11.09], [5.896, 3.523, 7.668], [5.955, 1.586, 5.743], [10.474, 4.151, 5.525], [6.244, 3.152, 6.122], [1.408, 8.662, 7.875], [2.59, 8.597, 5.635], [10.284, 9.016, 5.913], [8.441, 7.936, 7.412], [7.39, 3.882, 11.47], [9.404, 0.484, 10.635], [6.064, 0.06, 6.356], [7.864, 3.404, 5.936], [1.165, 8.214, 6.342], [2.559, 4.74, 5.188], [1.379, 4.453, 7.691], [7.492, 1.494, 8.986], [2.556, 1.034, 11.304], [1.242, 4.994, 6.14], [0.971, 6.608, 6.171], [2.656, 6.884, 9.377], [9.343, 1.493, 11.908], [8.52, 0.235, 9.321], [4.476, 9.985, 12.272], [6.982, 4.074, 9.921], [9.262, 3.897, 6.6], [3.867, 6.323, 8.429], [3.294, 9.403, 9.902], [5.434, 0.229, 7.856], [4.122, 8.143, 6.041], [0.899, 8.616, 10.485], [6.134, 4.733, 8.729], [9.126, 5.378, 7.242], [7.634, 10.082, 6.199], [3.843, 5.244, 7.235], [7.693, 2.159, 17.932], [5.6, 7.432, 21.995], [5.599, 10.156, 21.802], [0.494, 2.018, 18.478], [9.1, 7.432, 21.994], [7.352, 4.946, 23.756], [0.559, 7.009, 18.205], [7.359, 3.377, 19.595], [9.102, 10.155, 21.802], [0.349, 2.505, 23.806], [9.1, 3.653, 23.383], [9.18, 4.656, 19.698], [5.779, 4.617, 16.605], [3.849, 4.946, 23.757], [9.098, 2.181, 21.994], [3.877, 7.131, 18.459], [3.849, 7.754, 23.809], [7.349, 2.504, 23.812], [8.982, 9.954, 19.607], [0.309, 0.655, 20.17], [9.094, 6.077, 18.239], [9.101, 8.902, 23.385], [0.35, 7.754, 23.808], [0.351, 10.197, 23.759], [5.634, 5.662, 18.442], [2.234, 4.478, 19.76], [2.596, 2.48, 13.996], [3.82, 6.02, 20.182], [7.432, 5.922, 20.194], [5.133, 3.097, 17.852], [2.217, 5.765, 18.184], [0.349, 4.947, 23.757], [2.1, 3.652, 23.383], [7.307, 7.122, 18.477], [3.804, 8.847, 19.986], [3.448, 1.314, 16.212], [7.35, 10.195, 23.759], [5.564, 8.31, 18.169], [7.451, 3.583, 16.512], [9.102, 4.906, 21.799], [3.873, 3.357, 20.255], [2.101, 10.155, 21.802], [5.6, 4.906, 21.8], [5.6, 2.181, 21.996], [7.3, 0.684, 19.962], [5.6, 3.653, 23.384], [7.349, 6.317, 22.283], [4.37, 6.436, 16.382], [7.417, 8.594, 19.971], [0.384, 5.949, 20.119], [2.1, 2.181, 21.994], [0.117, 8.674, 19.412], [3.85, 2.505, 23.809], [3.85, 1.066, 22.285], [5.565, 4.264, 19.866], [7.35, 7.754, 23.81], [2.099, 4.906, 21.8], [2.1, 8.902, 23.384], [0.628, 2.321, 16.324], [2.141, 0.638, 18.388], [0.349, 6.316, 22.282], [5.601, 8.903, 23.385], [0.348, 1.066, 22.284], [2.1, 7.433, 21.992], [3.85, 10.196, 23.76], [9.284, 0.851, 18.145], [9.414, 3.357, 18.069], [1.92, 9.644, 19.627], [2.385, 3.061, 18.204], [7.349, 1.067, 22.285], [3.849, 6.317, 22.282], [5.665, 9.725, 19.685], [9.712, 4.701, 15.857], [4.429, 7.605, 12.18], [1.186, 0.154, 14.601], [4.438, 8.365, 14.61], [0.471, 3.414, 19.968], [2.24, 8.292, 18.041], [1.873, 1.627, 15.361], [0.288, 6.821, 16.329], [4.7, 0.771, 18.902], [3.741, 5.203, 13.227], [5.697, 7.404, 15.405], [3.671, 1.846, 17.958], [2.307, 4.103, 13.331], [9.302, 9.785, 15.41], [5.205, 3.848, 14.863], [1.132, 4.914, 14.239], [6.939, 6.433, 16.398], [7.161, 0.599, 16.599], [5.104, 0.177, 14.598], [2.256, 7.076, 15.03]]}, "structure_after_r2SCAN": {"cell_angstrom": [10.5, 10.5, 29.0], "elements": "O Si Si O O O Si O O O O Si O Si Si O Si Si O O O Si Si O O O O O O O O O Si O O O Si Si O O O Si O O O O Si O Si O Si O O O O Si O O Si Si O O Si Si O O Si O Si O O O Hf O O Hf O O Hf O O O Hf Hf Hf O O Hf O O Hf O O Hf O O O Hf O O O O O O Hf Hf O O O O O O O O O O O Hf Hf O O O O O O Hf Hf O O Hf O O Hf Hf Hf O O O O Hf O Hf Hf Hf Sr Sr O O O O Ge O O O Ge Ge Ge O O O O O Sr Sr", "tags": "11011110011110101111101110110111100101000000001100000110011111001001000012212211222112212211122211111112211121121222122111212212221122222111122111111111111111111111", "positions_angstrom": [[1.421, 2.388, 9.423], [2.068, 8.382, 9.348], [0.545, 3.571, 8.789], [0.33, 2.167, 11.841], [10.438, 4.472, 9.971], [8.142, 2.353, 11.767], [5.384, 4.523, 13.517], [4.433, 6.752, 5.202], [5.133, 9.379, 5.698], [7.214, 9.67, 9.612], [4.87, 5.526, 9.457], [9.604, 5.623, 10.752], [9.408, 0.634, 13.343], [8.955, 9.348, 6.838], [8.144, 9.162, 16.227], [5.259, 4.156, 5.258], [0.836, 7.845, 11.986], [10.312, 9.95, 14.056], [2.229, 7.52, 12.653], [5.041, 0.821, 10.294], [8.509, 4.927, 11.732], [8.358, 6.497, 8.092], [3.845, -0.091, 10.973], [6.06, 3.881, 12.198], [2.472, 3.512, 11.556], [4.256, 7.725, 7.639], [8.888, 6.548, 9.616], [10.502, 6.48, 11.729], [6.817, 6.023, 8.016], [6.137, 5.938, 13.786], [10.416, 8.779, 12.949], [8.58, 8.305, 17.551], [6.186, 0.439, 9.252], [9.848, 2.943, 7.814], [9.446, 10.3, 8.052], [7.101, 8.347, 15.258], [4.066, 5.213, 5.636], [1.724, 2.196, 11.009], [5.896, 3.523, 7.668], [5.955, 1.586, 5.743], [10.474, 4.151, 5.525], [6.244, 3.152, 6.122], [1.408, 8.662, 7.875], [2.59, 8.597, 5.635], [10.284, 9.016, 5.913], [8.441, 7.936, 7.412], [7.441, 3.768, 11.39], [9.424, 0.358, 10.652], [6.064, 0.06, 6.356], [7.864, 3.404, 5.936], [1.165, 8.214, 6.342], [2.559, 4.74, 5.188], [1.379, 4.453, 7.691], [7.492, 1.436, 9.059], [2.55, 0.843, 11.215], [1.242, 4.994, 6.14], [0.971, 6.608, 6.171], [2.612, 6.809, 9.327], [9.433, 1.381, 11.913], [8.529, 0.172, 9.34], [4.481, 9.761, 12.271], [7.055, 4.042, 9.846], [9.262, 3.897, 6.6], [3.867, 6.323, 8.429], [3.353, 9.272, 9.86], [5.434, 0.229, 7.856], [4.122, 8.143, 6.041], [0.942, 8.524, 10.488], [6.134, 4.733, 8.729], [9.126, 5.378, 7.242], [7.634, 10.082, 6.199], [3.843, 5.244, 7.235], [7.923, 1.588, 17.862], [5.866, 6.768, 21.889], [5.865, 9.492, 21.696], [0.726, 1.444, 18.375], [9.365, 6.768, 21.888], [7.617, 4.282, 23.65], [0.814, 6.431, 18.138], [7.577, 2.777, 19.51], [9.368, 9.491, 21.696], [0.615, 1.841, 23.7], [9.366, 2.989, 23.277], [9.411, 4.051, 19.599], [6.018, 4.073, 16.496], [4.115, 4.283, 23.651], [9.364, 1.518, 21.888], [4.131, 6.558, 18.354], [4.115, 7.091, 23.703], [7.615, 1.84, 23.706], [9.242, 9.348, 19.495], [0.579, 0.04, 20.053], [9.343, 5.479, 18.14], [9.367, 8.238, 23.279], [0.616, 7.09, 23.702], [0.616, 9.533, 23.653], [5.891, 5.102, 18.329], [2.475, 3.879, 19.65], [2.791, 2.217, 13.952], [4.099, 5.382, 20.065], [7.685, 5.313, 20.083], [5.339, 2.543, 17.736], [2.472, 5.192, 18.079], [0.614, 4.283, 23.651], [2.366, 2.988, 23.277], [7.564, 6.526, 18.361], [4.064, 8.244, 19.856], [3.663, 0.843, 16.081], [7.615, 9.531, 23.653], [5.829, 7.739, 18.044], [7.655, 3.006, 16.424], [9.367, 4.242, 21.693], [4.108, 2.735, 20.152], [2.366, 9.491, 21.696], [5.866, 4.242, 21.694], [5.866, 1.517, 21.89], [7.555, 0.069, 19.869], [5.866, 2.989, 23.278], [7.615, 5.653, 22.177], [4.599, 5.952, 16.287], [7.677, 7.988, 19.848], [0.637, 5.324, 20.017], [2.366, 1.517, 21.888], [0.378, 8.081, 19.33], [4.116, 1.841, 23.703], [4.115, 0.402, 22.179], [5.772, 3.672, 19.747], [7.616, 7.09, 23.704], [2.365, 4.242, 21.694], [2.366, 8.238, 23.278], [0.842, 1.886, 16.256], [2.39, 0.06, 18.252], [0.615, 5.652, 22.176], [5.866, 8.239, 23.279], [0.614, 0.402, 22.178], [2.365, 6.769, 21.886], [4.116, 9.532, 23.654], [9.517, 0.274, 18.053], [9.631, 2.777, 17.983], [2.18, 9.066, 19.498], [2.623, 2.488, 18.107], [7.615, 0.403, 22.179], [4.115, 5.653, 22.176], [5.926, 9.135, 19.565], [9.864, 4.248, 15.796], [4.498, 7.366, 12.189], [1.342, -0.125, 14.448], [4.643, 7.974, 14.61], [0.714, 2.806, 19.867], [2.49, 7.721, 17.923], [2.1, 1.27, 15.262], [0.474, 6.354, 16.278], [4.944, 0.194, 18.798], [3.827, 4.952, 13.264], [5.912, 6.937, 15.338], [3.911, 1.282, 17.859], [2.42, 3.817, 13.292], [9.479, 9.496, 15.348], [5.42, 3.467, 14.708], [1.209, 4.599, 14.163], [7.176, 5.878, 16.272], [7.295, 0.023, 16.598], [5.367, -0.26, 14.587], [2.412, 6.727, 15.003]]}, "run_times": ["melt and quench of 2 cells with the learned potential PET-MAD, 64 runs (164 atoms): 3,518 to 6,139 s each on 4 vCPUs (AMD EPYC).", "r²SCAN relaxation, 128 runs (164 atoms): 112 to 991 s each on 16 vCPUs (AMD EPYC, Intel Xeon).", "HSE06 single point, 4 runs (164 atoms): 433 to 729 s each on 16 vCPUs (AMD EPYC, Intel Xeon)."]}